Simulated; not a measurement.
{"formula": "Mg3Pd", "space_group": "Pmmn", "property": "electric field gradients and quadrupole couplings", "method": {"name": "r²SCAN", "program": "our DFT code", "known_error": "In our tests on 74 crystals, 83 quadrupole couplings of various elements lay typically 10% from the measured ones, and within 25% four times in five, though small ones can be far off."}, "notes": ["The gradients are for atoms at rest. Vzz is the tensor's principal value of largest size. A coupling is the size of eQVzz/h, for the isotope's tabulated quadrupole moment Q (Stone, IAEA, INDC(NDS)-0833, 2021). A site's number counts its element's sites in the structure's order.", "The gradient at Pd is what is left of large parts that cancel. In our repeats of gradients over 0.3 × 10²¹ V/m² that passed our other checks, our DFT code's and VASP's sizes differed by over a quarter at 3 of 36 sites of Pd and 12 of 55 of Pt."], "caution": "Some of these results are doubtful; see the notes after them.", "structure": {"origin_choice": 2, "cell": {"a": 4.745, "b": 5.851, "c": 5.239}, "sites": [["Mg", "2a", 0.25, 0.25, 0.1299], ["Mg", "4e", 0.25, 0.5013, 0.6638], ["Pd", "2b", 0.25, 0.75, 0.1761]], "relaxed_in": "r²SCAN", "starting_structure": "a calculated one from the Open Quantum Materials Database"}, "values": {"sites": {"Mg1": {"Vzz_1e21_V_per_m2": 0.6, "asymmetry": 0.5, "Vzz_axis": "along c", "isotope": "25Mg", "quadrupole_coupling_size_MHz": 2.89, "highest_NQR_line_MHz": 0.831}, "Mg2": {"Vzz_1e21_V_per_m2": 0.36, "asymmetry": 0.96, "Vzz_axis": "at 82° to its shortest bond (to Mg)", "isotope": "25Mg", "quadrupole_coupling_size_MHz": 1.74, "highest_NQR_line_MHz": 0.463}, "Pd": {"Vzz_1e21_V_per_m2": 2.12, "asymmetry": 0.51, "isotope": "105Pd", "quadrupole_coupling_size_MHz": 33.9, "highest_NQR_line_MHz": 9.71}}}, "ground_state": {"method": "r²SCAN", "program": "our DFT code", "energy_above_hull_meV_per_atom": 46, "magnetic_order": "none"}, "notes_on_the_results": {"notes": ["At Pd, a coarser mesh of k-points may change the gradient by up to a quarter, or by 0.04 × 10²¹ V/m² where it is small.", "Where the asymmetry is near 1, Vzz's sign and axis say little.", "The remaining notes are on the crystal's structure and ground state.", "Another structure of this formula, a measured one (COD 8102899) in space group P6_3cm, lies 43 meV per atom below the crystal."]}, "run_times": {"this_property": ["Our DFT code, r²SCAN single point with electric field gradients, 2 runs (8 atoms): 14 s (1,260 k-points) and 23 s (2,640 k-points) on 16 vCPUs (Intel Xeon)."]}}